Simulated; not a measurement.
{"formula": "Nb3SeI4Cl3", "space_group": "P3m1", "property": "effective masses", "method": {"name": "r²SCAN+rVV10 without spin–orbit coupling or phonons, as the bare bands' conductivity masses, averaged over each edge's carriers at 300 K", "program": "The DFT code and BoltzTraP2 26.3.1", "known_error": "We have no test on bands as narrow as its holes', whose masses depend strongly on the functional, and whose real carriers often hop as small polarons, while in our tests the electrons' masses of 12 semiconductors were 8% off HSE06's."}, "notes": ["A carrier's mass is the harmonic mean over directions.", "The distance to the next band is the least at one k-point, among the states within 0.1 eV of the edge.", "Spin–orbit coupling on its heavy atoms can change the masses markedly.", "Coordinates of k are in the reciprocal axes of the conventional cell."], "caution": "Some of these results are doubtful; see the notes after them.", "structure": {"cell": {"a": 7.409, "c": 6.517}, "sites": [["Nb", "3d", 0.1297, 0.8703, 0], ["Se", "1a", 0, 0, 0.2913], ["I", "1b", "1/3", "2/3", 0.763], ["I", "3d", 0.5032, 0.4968, 0.2393], ["Cl", "3d", 0.8421, 0.1579, 0.7618]], "relaxed_in": "r²SCAN+rVV10", "starting_structure": "a calculated one from the Open Quantum Materials Database"}, "values": {"electron_mass_mₑ": 2.6, "electron_masses_by_direction_mₑ": {"in the ab plane": 3.6, "along c": 1.7}, "electron_density_of_states_mass_mₑ": 6.1, "effective_density_of_conduction_states_at_300_K_per_cm3": 3.8e+20, "conduction_bottom_at": "M", "distance_to_the_next_conduction_band_eV": 0.68, "hole_mass_mₑ": 8.0, "hole_masses_by_direction_mₑ": {"in the ab plane": 6.7, "along c": 13}, "hole_density_of_states_mass_mₑ": 16, "effective_density_of_valence_states_at_300_K_per_cm3": 1.6e+21, "valence_top_at": "near k = (0.3, 0, 0.14)", "distance_to_the_next_valence_band_eV": 0.0}, "ground_state": {"method": "r²SCAN+rVV10", "program": "dft", "energy_above_hull_meV_per_atom": 0, "magnetic_order": "none"}, "notes_on_the_results": {"notes": ["HSE06 puts the valence top at Γ, so the holes' masses may differ from these.", "With spin–orbit coupling the valence top is at Γ, so the holes' masses may differ from these.", "The remaining notes are on the crystal's structure and ground state.", "At its size, the gap in r²SCAN+rVV10 is typically 20 to 40% too narrow, by our tests, and can be under half the real one."]}, "run_times": {"this_property": ["r²SCAN+rVV10 single point with band energies, 5 runs (11 atoms, 5×5×5 k-mesh): from 13 s (bands at 221 k-points) to 33 s (bands at 163 k-points) on 16 vCPUs, summing to 1.8 min.", "r²SCAN+rVV10 single point with band energies (11 atoms, 5×5×5 k-mesh, bands at 1 k-point): 14 s on 4 vCPUs (Intel Xeon).", "BoltzTraP2, band interpolation and Boltzmann transport (11 atoms, 5 bands, 383 irreducible k-points): 4 s on 4 vCPUs (AMD EPYC).", "Together these used 29 vCPU-minutes."]}}